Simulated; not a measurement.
{"formula": "Ca2VO4Cl", "space_group": "Pbcm", "property": "point defect", "of": {"defect": "Si on V's site"}, "method": {"name": "HSE06 supercell at one k-point, with the atoms held where r²SCAN left them after a search in PBEsol, and corrected for its size", "program": "VASP 6.6.1, with our DFT code for the band gap and the permittivities, and pydefect 0.10.1 for the correction", "known_error": "Only two deep acceptors' levels were checked, which were 0.06 and 0.13 eV deeper than measured; it binds localised holes less deeply than our study in r²SCAN, by up to 2 eV in the widest gaps."}, "notes": ["Charges from +1 to −1 were calculated, in a supercell of 64 atoms whose images lie 9.5 Å apart. There, at one mean-value k-point, away from Γ, VASP relaxed nine defect structures with PBEsol, and then, with r²SCAN, the best at each charge that the defect held. A relaxation stops, often at its first step in the second functional, once it is predicted to gain under 4 meV more in the first or 8 meV in the second, and that gain is counted. One that runs out of steps may have up to 50 meV left. The size correction (after Kumagai and Oba) uses a static permittivity of 8.7 to 11.1 by axis.", "Only the nearest neighbours are listed, so longer bonds may be left out.", "In such a compound of V, HSE06's gap may be too wide as well as too narrow, and the levels' depths err with it.", "The remaining notes are on the crystal's structure and ground state.", "In our tests on thirteen oxides of pentavalent V, the gap in r²SCAN was from 13% narrower than the measured one to 30% wider, and more often wider."], "structure": {"cell": {"a": 6.291, "b": 7.13, "c": 11.036}, "sites": [["Ca", "4c", 0.1207, 0.25, 0], ["Ca", "4d", 0.3603, 0.528, 0.25], ["V", "4c", 0.6258, 0.25, 0], ["O", "8e", 0.2107, 0.5651, 0.0286], ["O", "8e", 0.464, 0.231, 0.624], ["Cl", "4d", 0.0146, 0.808, 0.25]], "relaxed_in": "r²SCAN", "starting_structure": "a measured one from the Crystallography Open Database"}, "values": {"host_band_gap_eV": 4.93, "stable_charges": [0, -1], "further_charges_may_be_stable": true, "transition_levels": [{"charges": "0/-1", "above_valence_band_eV": 0.71, "below_conduction_band_eV": 4.22}]}, "ground_state": {"method": "r²SCAN", "program": "our DFT code", "energy_above_hull_meV_per_atom": 0, "magnetic_order": "none"}, "notes_on_the_results": {"notes": ["VASP then ran HSE06 on two of the defect's structures and on the perfect cell, with the atoms held. Those are the states that were stable in r²SCAN or might become so, and the hybrid hasn't tested any other charge. The valence-band top is the perfect cell's highest level, moved by r²SCAN's step from its k-point to the true top, and the gap of 4.9 eV is HSE06's by our DFT code.", "As the Fermi level rises through the gap, the defect's charge goes from 0 to −1. (0/−1) lies 0.71 eV above the valence-band top and 4.22 eV below the conduction-band bottom. No positive state was found to be stable in the gap (but no starting structure put a second hole into the first one's distortion).", "Counting from the valence-band top, the study from r²SCAN's energies, in the same gap, has (0/−1) at 1.63 eV. That study's energy at a charge of 0 isn't plain r²SCAN's, whose self-interaction tends to spread a carrier. The trapped hole's energy is taken from its orbital, as calculated in the same structure without that carrier.", "At a charge of −1, it has 4 O at 1.64 Å, where V had 4 O at 1.71 Å. At a charge of 0, with one unpaired electron and 87% of the atoms' spin on two O, it has 4 O at 1.61 to 1.64 Å, where V had 4 O at 1.71 Å.", "With self-interaction taken out, the study in r²SCAN traps a hole 1.63 eV from the valence-band top, at a charge of 0. Methods can differ by half an eV or more on such a carrier, even on one structure."]}, "run_times": {"this_property": ["Our DFT code, r²SCAN single point (32 atoms, 24 k-points): 44 s on 4 vCPUs (Intel Xeon).", "Our DFT code, HSE06 single point with band energies (32 atoms, 12 k-points, bands at 1 k-point): 3.4 min on 16 vCPUs (Intel Xeon).", "Our DFT code, r²SCAN single point with band energies (32 atoms, 54 k-points, bands at 4 k-points): 11 s on 16 vCPUs (Intel Xeon).", "Our DFT code, r²SCAN DFPT Γ-point phonons, permittivity and Born charges with their ground state (32 atoms, 24 k-points, further k-points of its own for the field's response): 2.1 min on 16 vCPUs (Intel Xeon).", "pydefect, finite-size charge corrections, 16 runs: 2 to 4 s each on 4 vCPUs (AMD EPYC), summing to 45 s.", "Its runs, timed or not, include those on the perfect crystal, and the semilocal search for the defect's structures."]}}